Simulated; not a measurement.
{"formula": "Sr4Cu", "space_group": "I4/m", "property": "orbital make-up of the electronic states", "method": {"name": "r²SCAN, with Löwdin's projections of the states", "program": "our DFT code", "known_error": "In our tests on 61 crystals, our DFT code and VASP agreed within 0.05 eV on a centre and 1 point on a share nine times in ten, but another choice of orbitals often changes a share by 10 to 60% of itself, and typically moves a centre by 0.1 eV, or by 0.3 for an early metal's d and 0.7 for a metal's p."}, "notes": ["Our DFT code projects the states on free atoms' orbitals, made orthogonal by Löwdin's method, and our own script averages over energy, so counts and shares are approximate."], "caution": "Some of these results are doubtful; see the notes after them.", "values": {"filled_shells": null, "shares_at_the_fermi_level_percent": null}, "structure": {"cell": {"a": 10.394, "c": 4.007}, "sites": [["Sr", "8h", 0.2505, 0.4383, 0], ["Cu", "2a", 0, 0, 0]], "relaxed_in": "r²SCAN", "starting_structure": "a calculated one from the Alexandria database"}, "ground_state": {"method": "r²SCAN", "program": "our DFT code", "energy_above_hull_meV_per_atom": 100, "magnetic_order": "ferromagnetic", "kind_of_order_is_decided_in_this_method": false}, "notes_on_the_results": {"notes": ["A run for this analysis departs from the ground state's: a moment differs by 0.50 μB. So one of the two isn't converged, or they are in different states. For that reason its figures, which follow, don't count as the crystal's values. Filled states per atom, of the shells that this analysis covers, with their centre, and in brackets their mean energies around the 10% and the 90% mark: Cu 3d, 9.9 electrons at −2.61 eV (−2.69 to −2.48). Energies are from the Fermi level, and states are counted down to −12 eV. A shell may have gaps between its marks, and a little weight in a distant band can pull either one far out.", "A run for this analysis departs from the ground state's: a moment differs by 0.50 μB. So one of the two isn't converged, or they are in different states. For that reason its figures, which follow, don't count as the crystal's values. States at the Fermi level, per eV and per atom of each element: Sr 4d 0.857 and Cu 3d 0.068. So the states there are 78% Sr 4d, 2% Cu 3d and 21% in other orbitals. The d shell of Sr is wide enough to take in part of its neighbours' states, so its share can be too high. All the states, of both spins, per eV and atom: 0.883 at the Fermi level. Below it they average 0.890 over 0.3 eV and 0.693 over 1.5 eV, and above it 1.028 and 1.153. Within 1.5 eV of the Fermi level, and averaged over about 0.1 eV, that density is highest (1.40) at +0.85 eV. It is lowest (0.51) at −1.00 eV.", "The remaining notes are on the crystal's structure and ground state.", "Another structure of this formula, one from Alexandria in space group Pm-3m, lies 53 meV per atom below the crystal.", "The magnetic order is undecided, since no order with opposed spins was tried. DFT often gives a metal weak moments that the real one lacks, so this one's may not be real."]}, "run_times": {"this_property": ["Our DFT code, r²SCAN single point with density of states, 4 runs (5 atoms, 18×18×18 k-mesh for the density of states, spin-polarised): from 3.9 min (10×10×10 k-mesh) to 18 min (14×14×14 k-mesh) on 16 vCPUs, summing to 45 min.", "Of these, the runs added for the analysis of the shells (methods run: r²SCAN) used 6.2 vCPU-hours.", "Of these, the runs added for the analysis of the Fermi level (methods run: r²SCAN) used 5.8 vCPU-hours.", "A calculation may also rest on runs that weren't added for it."]}}